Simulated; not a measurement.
{"formula": "Li5V(PO4)2F2", "space_group": "P2_1/c", "property": "magnetic ground state among collinear orders", "method": {"name": "r²SCAN+U (U = 1 eV on V)", "program": "dft", "known_error": "On oxides and halides with a U in our tests, it told rightly whether a magnet has a net moment or is an antiferromagnet in 158 of 184, missed measured ordered moments by 0.3 μB on average, and gave an order to 10 of 11 that really have none. Its competing phases and elements may have used any of our builds. Put on one zero, their energies agreed within 0.13 meV per atom in nine of ten, but about one magnetic run in fifty ended in another state."}, "notes": ["The moments are spins alone, and a site's is that within a sphere whose radius is about 0.4 of its atom's shortest bond.", "A label such as V1 counts that element's sites, in the structure's order.", "In our tests on oxides, the gap in r²SCAN with a U missed measured ones by 0.5 eV on average, and was about as often too wide as too narrow."], "caution": "Some of these results are doubtful; see the notes after them.", "values": {"magnetic_order": "ferrimagnetic", "kind_of_order_is_decided_in_this_method": false, "net_moment_μB_per_formula_unit": 0.0, "site_moments_μB": {"V1": 1.54, "V2": -1.55}, "list_of_orders": [{"order": "spins opposed in all of the V1–V2 pairs at 5.18 Å, all at 5.38 Å and all of the V1–V1 pairs at 6.36 Å", "energy_meV_per_magnetic_atom": -0.3}, {"order": "spins opposed in all of the V1–V2 pairs at 5.18 Å, half at 5.38 Å and all of the V1–V1 pairs at 6.36 Å", "energy_meV_per_magnetic_atom": -0.3}, {"order": "the ground state's order (spins opposed in all of the V1–V2 pairs at 5.18 Å, all at 5.38 Å and none of the V1–V1 pairs at 6.36 Å)", "energy_meV_per_magnetic_atom": -0.3}, {"order": "parallel spins", "energy_meV_per_magnetic_atom": 0}]}, "structure": {"cell": {"a": 6.362, "b": 10.755, "c": 10.357, "beta": 89.95}, "sites": [["Li", "2a", 0, 0, 0], ["Li", "2c", 0, 0, 0.5], ["Li", "4e", 0.0095, 0.166, 0.2689], ["Li", "4e", 0.2408, 0.0825, 0.7724], ["Li", "4e", 0.2446, 0.7237, 0.0258], ["Li", "4e", 0.4628, 0.6629, 0.2556], ["V", "2b", 0.5, 0, 0], ["V", "2d", 0.5, 0, 0.5], ["P", "4e", 0.2405, 0.5792, 0.7443], ["P", "4e", 0.248, 0.2448, 0.5237], ["O", "4e", 0.0454, 0.5122, 0.6951], ["O", "4e", 0.053, 0.1836, 0.4679], ["O", "4e", 0.2379, 0.7181, 0.7159], ["O", "4e", 0.2572, 0.2441, 0.6719], ["O", "4e", 0.261, 0.1186, 0.9744], ["O", "4e", 0.2619, 0.5565, 0.8915], ["O", "4e", 0.4405, 0.5176, 0.6842], ["O", "4e", 0.4426, 0.1766, 0.4651], ["F", "4e", 0.2741, 0.5293, 0.133], ["F", "4e", 0.2889, 0.625, 0.4401]], "relaxed_in": "r²SCAN+U (U = 1 eV on V)", "starting_structure": "a measured one from the Crystallography Open Database"}, "ground_state": {"method": "r²SCAN+U", "program": "dft", "energy_above_hull_meV_per_atom": 5}, "notes_on_the_results": {"notes": ["By their coarse meshes of k-points, the list's energies can be several meV off.", "The lowest orders that were compared lie within 1 meV per magnetic atom of each other, so in this method the crystal would order only below about 10 K, if at all, unless other pairs of spins couple more strongly.", "The magnetic order is undecided, since the lowest states are too close to rank with confidence. One of them has a net moment of 1.0 μB per formula unit, and the values are for another. Its opposed V moments are equal, as in an antiferromagnet, and it counts as ferrimagnetic only because no symmetry relates their sites. Spins are opposed in all of the V1–V2 pairs at 5.18 Å and in all at 5.38 Å.", "This is the lowest state found from 21 collinear starts. The list's distances and energies, per V, are from rougher runs with fewer k-points, on the structure relaxed from parallel spins. With the full k-points, and relaxed only where that promised a gain, this state lies 0.3 meV per V below parallel spins. Relaxing this order promised next to no gain, so its structure is the one to which the parallel start relaxed. In the rougher runs, an opposed order at −0.3 meV per V has a gap in r²SCAN+U that is 0.07 eV wider than parallel spins'. The list leaves out further states, from −0.3 up.", "The electrons with a U may settle in several states, and this is the lowest that a search found in this cell."]}}